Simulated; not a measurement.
{"formula": "MgCdZn2O4", "space_group": "I-42m", "property": "surface energy and band edges", "of": {"face": "(0 0 1)", "termination": "half a plane of Zn, with 2 O at 1.07 Å beneath it as cut"}, "method": {"name": "r²SCAN on a slab, with HSE06 for the band edges that are marked so", "program": "dft", "known_error": "In our tests on ten faces, ionisation energies were on average 0.4 eV off in HSE06 and 0.8 in r²SCAN, and up to 1.1 and 1.7 too low (MgO), and seven faces' affinities 0.3 and 0.4 eV off on average, and up to 0.9 and 1.2; the surface energy is untested."}, "notes": ["The cut leaves half of one plane on each side, and a face that ends in a whole plane can have very different values.", "The cut breaks 18.0 Zn–O (1.99 Å) bonds per nm², for the two new faces together.", "The slab is bare and stoichiometric. A learned potential (PET-OMat) chose its cut and starting positions, from which r²SCAN relaxed it, with its middle held. A reconstruction may have been missed.", "The remaining notes are on the crystal's structure and ground state.", "The gap of an oxide of Zn, Cd, In or tetravalent Sn in r²SCAN is often half the real one."], "structure": {"cell": {"a": 4.715, "c": 9.195}, "sites": [["Mg", "2a", 0, 0, 0], ["Cd", "2b", 0, 0, 0.5], ["Zn", "4d", 0, 0.5, 0.25], ["O", "8i", 0.2293, 0.2293, 0.1334]], "relaxed_in": "r²SCAN", "starting_structure": "a calculated one from the Alexandria database", "slab": {"atoms": 40, "thickness_A": 23.0, "surface_cell": {"a": 4.71, "b": 4.71, "gamma": 90.0}}}, "values": {"surface_energy_J_per_m2": 1.66, "ionisation_energy_eV": 5.77, "electron_affinity_eV": 4.44, "ionisation_energy_hse06_eV": 6.43, "electron_affinity_hse06_eV": 3.95, "gap_at_face_eV": 1.33, "tensile_surface_stress_averaged_over_directions_N_per_m": -1.3, "outer_atoms_move_out_from_slab_middle_A": {"Zn": -0.59}}, "ground_state": {"method": "r²SCAN", "program": "dft", "energy_above_hull_meV_per_atom": 72, "magnetic_order": "none"}, "run_times": {"this_property": ["The learned potential PET-OMat, first guess at the structure, which DFT may not use (8 atoms): 10 s on 4 vCPUs (AMD EPYC).", "The learned potential PET-OMat, screening and relaxations of candidate slabs, 3 runs (at most 128 atoms): from 51 s (1 face) to 4.8 min (12 faces) on 16 vCPUs, summing to 7.0 min.", "r²SCAN relaxation in a fixed cell (56 atoms, 8 k-points, cell with vacuum, 4 steps): 4 s on one H100 GPU.", "r²SCAN single point, 3 runs: from 7 s (8 atoms, 128 k-points) to 2.5 min (56 atoms, 10 k-points, cell with vacuum) on 4 vCPUs (Intel Xeon), summing to 2.8 min.", "r²SCAN relaxation in a fixed cell, 5 runs (cell with vacuum): from 12 s (32 atoms, 9 k-points, 4 steps) to 58 s (88 atoms, 8 k-points, 4 steps) on 16 vCPUs (AMD EPYC), summing to 2.1 min.", "r²SCAN single point, 4 runs (cell with vacuum): from 14 s (40 atoms, 25 k-points) to 41 s (88 atoms, 10 k-points) on 16 vCPUs (AMD EPYC), summing to 89 s.", "r²SCAN single point, 6 runs: from 9 s (8 atoms, 150 k-points) to 32 s (32 atoms, 16 k-points, cell with vacuum) on 4 vCPUs (AMD EPYC), summing to 2.2 min.", "r²SCAN single point with band energies, 3 runs (cell with vacuum): from 29 s (40 atoms, 25 k-points, bands at 28 k-points) to 1.7 min (88 atoms, 10 k-points, bands at 18 k-points) on 16 vCPUs (AMD EPYC), summing to 2.8 min.", "r²SCAN single point with band energies, 2 runs (8 atoms, bands at 1 k-point): 6 s (75 k-points) and 8 s (147 k-points) on 4 vCPUs (AMD EPYC).", "HSE06 single point with band energies (8 atoms, 147 k-points, bands at 1 k-point): 11 s on 16 vCPUs (AMD EPYC).", "HSE06 single point, 3 runs (cell with vacuum): from 19 s (24 atoms, 9 k-points) to 50 s (56 atoms, 3 k-points) on 16 vCPUs (AMD EPYC), summing to 1.9 min.", "Together these used 4.5 vCPU-hours and 4 s of an H100.", "These runs were for 3 cuts of its faces together."]}}